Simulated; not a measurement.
{"formula": "Hf5TaN6", "space_group": "C2/m", "property": "relaxed structure and formation energy", "method": {"name": "r²SCAN", "program": "dft", "known_error": "On compounds other than oxides and halides in our tests, it missed measured formation enthalpies by 0.06 eV per atom and volumes by 1.6% on average. Its competing phases and elements may have used any of our builds. Put on one zero, their energies agreed within 0.13 meV per atom in nine of ten, but about one magnetic run in fifty ended in another state."}, "notes": ["A learned potential took the relaxation's first steps, and DFT finished it. No distortion of lower symmetry was looked for, except any that an order of spins or orbitals brings, so the crystal may be unstable against one.", "The values with spin–orbit coupling rest on a further run, with no atom moved. All the others leave it out.", "The hull is built from a list of measured and predicted phases of these elements, in the same method. Most of those were relaxed by a learned potential and then loosely by DFT, which in a few left the potential's cell as it was.", "In our tests the cohesive energies of 22 transition metals missed by 0.4 eV per atom on average, and a compound carries its elements' errors in proportion.", "The states at the Fermi level are averaged over about 0.1 eV.", "A label such as Hf1 counts that element's sites, in the structure's order.", "The formation energy is relative to hcp Hf, bcc Ta and N₂ molecules.", "Our list of phases has no other structure of this formula, so none was compared."], "values": {"formation_energy_eV_per_atom": -1.737, "energy_above_hull_meV_per_atom": 88, "cohesive_energy_eV_per_atom": 7.45, "band_gap_eV": 0.0, "states_at_fermi_level_per_eV_per_atom": 0.31, "unenhanced_sommerfeld_coefficient_mJ_per_K2_per_mol_of_atoms": 0.73, "density_g_per_cm3": 14.03, "volume_Å3_per_atom": 11.42, "magnetic_order": "none", "formation_energy_with_spin_orbit_eV_per_atom": -1.73, "band_gap_with_spin_orbit_eV": 0.0, "states_at_fermi_level_with_spin_orbit_per_eV_per_atom": 0.31, "dimensions_of_bonding": 3, "is_polar": false, "nearest_neighbours_Å": {"Hf–N": 2.23, "Ta–N": 2.27}, "neighbours": {"Hf1": "6 N (2 at 2.23 and 4 at 2.26 Å), 10 Hf (4 at 3.17, 4 at 3.18 and 2 at 3.22 Å) and 2 Ta at 3.19 Å [HfN₆ octahedron]", "Hf2": "6 N (2 at 2.24 and 4 at 2.25 Å), 10 Hf at 3.12 to 3.22 Å and 2 Ta at 3.16 Å [HfN₆ octahedron]", "Hf3": "6 N (4 at 2.24 and 2 at 2.25 Å), 9 Hf (3 at 3.18, 4 at 3.19 and 2 at 3.20 Å) and 3 Ta at 3.19 Å [HfN₆ octahedron]", "Ta": "6 N (2 at 2.27 and 4 at 2.28 Å) and 12 Hf (4 at 3.16 and 8 at 3.19 Å) [TaN₆ octahedron]", "N1": "5 Hf (1 at 2.23 and 4 at 2.24 Å) and 1 Ta at 2.27 Å", "N2": "5 Hf (1 at 2.24, 3 at 2.25 and 1 at 2.26 Å) and 1 Ta at 2.28 Å"}, "lowest_mixture_of_other_formulas": [{"formula": "HfN", "space_group": "P6_3/mmc", "share_of_atoms": 0.833, "formation_energy_eV_per_atom": -1.918, "structure_is_from": "OQMD"}, {"formula": "TaN", "space_group": "P-62m", "share_of_atoms": 0.167, "formation_energy_eV_per_atom": -1.359, "structure_is_from": "the Materials Project"}], "energy_above_that_mixture_meV_per_atom": 88}, "structure": {"cell": {"a": 5.521, "b": 9.557, "c": 5.503, "beta": 109.32}, "sites": [["Hf", "2a", 0, 0, 0], ["Hf", "4g", 0, 0.3369, 0], ["Hf", "4h", 0, 0.1662, 0.5], ["Ta", "2d", 0, 0.5, 0.5], ["N", "4i", 0.2461, 0, 0.7506], ["N", "8j", 0.2472, 0.1689, 0.248]], "relaxed_in": "r²SCAN", "before_relaxation": {"source": "a calculated one from the Alexandria database", "space_group": "C2/m", "cell": {"a": 5.536, "b": 9.583, "c": 5.529, "beta": 109.55}, "sites": [["Hf", "2a", 0, 0, 0], ["Hf", "4g", 0, 0.3353, 0], ["Hf", "4h", 0, 0.1666, 0.5], ["Ta", "2d", 0, 0.5, 0.5], ["N", "4i", 0.2479, 0, 0.7512], ["N", "8j", 0.2481, 0.168, 0.2488]]}}, "notes_on_the_results": {"notes": ["Through their 6 N, Hf1 and Hf2 each share edges with 10 Hf and 2 Ta, and corners with 4 Hf (Hf–N–Hf 178 to 179°) and 2 Ta. Through its 6 N, Hf3 shares edges with 9 Hf and 3 Ta, and corners with 6 Hf (Hf–N–Hf 178 to 179°). Through its 6 N, Ta shares edges with 12 Hf, and corners with 6 Hf.", "The HfN in the mixture lies 39 meV per atom below a measured form, which is in space group Fm-3m (COD 1539063).", "No lower state came from starting with parallel spins."]}, "run_times": {"relaxation_and_ground_state": ["The learned potential PET-MAD, first guess at the structure, which DFT may not use (12 atoms): 10 s on 4 vCPUs (Intel Xeon).", "r²SCAN single point, 4 runs (12 atoms): from 8 s (294 k-points, light settings) to 32 s (294 k-points, spin-polarised, light settings) on 4 vCPUs, summing to 77 s.", "r²SCAN single point (12 atoms, 294 k-points, spin-polarised, light settings): 10 s on 16 vCPUs (AMD EPYC).", "r²SCAN relaxation (12 atoms, 288 k-points, 5 steps): 12 s on 16 vCPUs (AMD EPYC).", "r²SCAN single point with band energies (12 atoms, 288 k-points, bands at 476 k-points): 14 s on 16 vCPUs (AMD EPYC).", "r²SCAN single point with density of states (12 atoms, 135 k-points, 1,080-point k-mesh for the density of states): 42 s on 4 vCPUs (Intel Xeon 6975P-C).", "r²SCAN+SOC single point with density of states (12 atoms, 135 k-points, 1,080-point k-mesh for the density of states): 33 s on 16 vCPUs (AMD EPYC).", "Together these used 27 vCPU-minutes."]}}